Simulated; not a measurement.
{"title": "On YF₃(010), one Y atom takes 1 I in exchange for the surface's halide", "sort": "ligand exchange", "process": "A model of a step in thermal atomic layer etching. Materials and reagents are varied systematically, so this pair needn't be a known or workable etch.", "surface": "YF₃(010). The reacting atom is one of the top Y atoms, chosen for its low coordination. It starts with 8 F as neighbours, of which no F is terminal.", "notation": "Each energy is that of its equation's right side less the left, so it's negative where energy is released. What isn't in square brackets is a gas.", "series": [{"series": "On fluorides and fluorinated surfaces, a metal atom takes 1 I in exchange for the surface's halide", "what_changes": "the surface", "here": "YF₃(010)"}, {"series": "On YF₃(010), one Y atom takes 1 of an anionic ligand in exchange for the surface's halide", "what_changes": "the ligand", "here": "I"}, {"series": "On YF₃(010), one Y atom takes one I after another", "what_changes": "their number", "here": 1}], "method": {"slab": "The slab was cut from the crystal, at r²SCAN+rVV10's lattice, as a stoichiometric and nonpolar one whose ending the learned potential PET-MAD chose. Both its sides were relaxed in r²SCAN+rVV10 before its lowest atoms were held. For this record DFT relaxed all but the 36 held atoms of the slab's 144 (Y₃₆F₁₀₈), in a periodic cell of 13.02 by 13.46 Å at 71° (1.66 nm²) that is 30 Å high.", "dft": "Plane-wave PAW DFT in our DFT code, with a cutoff of 570 eV (around which the plane waves fade out), the Γ point alone, Gaussian smearing of 0.02 eV and a dipole correction. Each gas is one molecule in a box, at the same cutoff. Structures were converged on r²SCAN+rVV10's own forces, to 0.03 eV/Å unless a doubt says otherwise, by our optimiser, in which a learned potential only chooses the next point. Each energy is then a single point with a search for lower electronic states, magnetic ones included. The values in HSE06-D3(BJ), rev-vdW-DF2, RPBE and ωB97M-V are such single points on r²SCAN+rVV10's structures, and not those methods' own minima or saddles. RPBE has no dispersion term, so can put a state that dispersion binds, as it does a large adsorbed molecule, far too high.", "search": "Each changed surface was searched with the potential PET-MAD-S 1.6, learned from r²SCAN without spin, with D3(BJ) added, in 144 to 480 relaxations from random starts, short hot dynamics, ligands placed anew and hops of anions. Only forms in which every ligand is whole and bonded to the reacting atom, and no other metal atom has moved by over 1.6 Å, were counted. Those counts include a deeper search, from new starts and with more moves of anions, for the surface without its Y atom and 3 F. The vacancy was also searched without the limit on moves, which gained 0.1 eV at most. Molecules' shapes and spins were searched with the learned potential OrbMol-v2. DFT relaxed the lowest one or few of each, and its own lowest is given. A lower form may exist.", "crystal": "The bulk crystal is YF₃ in the space group Pnma, relaxed in r²SCAN+rVV10, with a 4×3×5 mesh of k-points."}, "known_errors": ["This sort missed our check against the temperatures at which chlorosilanes and TiCl₄ begin to etch fluoride powders, which tests only an order. Over 17 cases, the energy of an atom's whole removal from one flat face in r²SCAN+rVV10 put 28 of 38 like pairs (74%) in the measured order, where the mark was 75% and chance gives 50%. Those cases rest on seven slabs, and no other ligand or sort of surface was tested.", "A search with twice the effort and another seed led DFT to a form of one of the changed surfaces over 0.1 eV lower in 11 of 46 repeated cases (by up to 1.33 eV). Those repeats were made without any deeper search. On halides, slabs with 1.5 to 2.1 times the atoms changed 12 cases' energies by 0.076 eV on average (2.1% of their mean size), and by at most 0.22. VASP, on the same structures and where it found the same total moments, changed 26 cases' energies by 0.035 eV on average (1.3% of their mean size), and by at most 0.18. A finer k-mesh changed 24 cases' energies by 0.007 eV on average (0.2% of their mean size), and by at most 0.08.", "With two or more ligands on the atom, one search alone can miss a far lower form. ", "Molecules and crystals passed our check of the changes between like cases, against measured or tabulated enthalpies, which include the vibrations that these energies lack. r²SCAN+rVV10's mean errors, with their shares of the enthalpies' mean size, were 0.17 eV (5%) for 19 sublimations of halides, 0.10 eV (9%) for 13 gaseous dimers and adducts, 0.31 eV (33%) for 9 gas reactions that each exchange two to four F for Cl (half of it from InF₃ alone) and 0.33 eV (35%) for 4 reactions that form gaseous acetylacetonates. In the first two groups its values mostly lie above the enthalpies. On r²SCAN+rVV10's structures the four shares were 4, 8, 50 and 52% in HSE06-D3(BJ); 11, 10, 39 and 46% in rev-vdW-DF2; 43, 42, 41 and 53% in RPBE; 4, 5, 35 and 24% in ωB97M-V.", "Energies are electronic ones, extrapolated to no smearing, with no zero-point, thermal or entropy terms and no spin–orbit coupling. They hold for this slab and coverage, and the slab's size wasn't varied for this case.", "These are differences between minima. No barrier was calculated, nor any decomposition of the ligands, and each gas is the one written molecule, though some would condense or form larger ones."], "values": [{"quantity": "energy to take up the last ligand from its acid", "definition": "[the starting surface] + HI → [the surface with 1 I on its Y atom and 1 F fewer] + HF", "eV": {"r²SCAN+rVV10": 0.17, "HSE06-D3(BJ)": -0.06, "rev-vdW-DF2": 0.26, "RPBE": 0.48, "ωB97M-V": 0.11}, "agreement": "The 4 methods with dispersion disagree on the sign, and span 0.32 eV, or 188% of r²SCAN+rVV10's value. RPBE, without dispersion, has the same sign as r²SCAN+rVV10."}, {"quantity": "energy for the atom to leave with its ligands", "definition": "[the surface with 1 I on its Y atom and 1 F fewer] → [the surface without its Y atom and 3 F] + YF₂I", "eV": {"r²SCAN+rVV10": 6.41, "HSE06-D3(BJ)": 5.96, "rev-vdW-DF2": 5.46, "RPBE": 3.11, "ωB97M-V": 6.55}, "agreement": "The 4 methods with dispersion agree on the sign, and span 1.09 eV, or 17% of r²SCAN+rVV10's value. RPBE, without dispersion, has the same sign as r²SCAN+rVV10."}, {"quantity": "energy for the atom to leave as its plain halide", "definition": "[the starting surface] → [the surface without its Y atom and 3 F] + YF₃", "eV": {"r²SCAN+rVV10": 6.57, "HSE06-D3(BJ)": 5.97, "rev-vdW-DF2": 5.6, "RPBE": 3.51, "ωB97M-V": 6.66}, "agreement": "The 4 methods with dispersion agree on the sign, and span 1.06 eV, or 16% of r²SCAN+rVV10's value. RPBE, without dispersion, has the same sign as r²SCAN+rVV10."}, {"quantity": "energy of the whole removal from this site", "definition": "[the starting surface] + HI → [the surface without its Y atom and 3 F] + YF₂I + HF", "eV": {"r²SCAN+rVV10": 6.57, "HSE06-D3(BJ)": 5.89, "rev-vdW-DF2": 5.72, "RPBE": 3.59, "ωB97M-V": 6.67}, "agreement": "The 4 methods with dispersion agree on the sign, and span 0.95 eV, or 14% of r²SCAN+rVV10's value. RPBE, without dispersion, has the same sign as r²SCAN+rVV10."}, {"quantity": "energy of the whole removal from the bulk crystal", "definition": "[one Y atom's share of the bulk crystal] + HI → YF₂I + HF", "eV": {"r²SCAN+rVV10": 4.82, "HSE06-D3(BJ)": 4.42, "rev-vdW-DF2": 4.24, "RPBE": 2.7, "ωB97M-V": 4.83}, "agreement": "The 4 methods with dispersion agree on the sign, and span 0.59 eV, or 12% of r²SCAN+rVV10's value. RPBE, without dispersion, has the same sign as r²SCAN+rVV10."}, {"quantity": "energy to take up the last ligand from another reagent", "definition": "[the starting surface] + SiI₄ → [the surface with 1 I on its Y atom and 1 F fewer] + SiFI₃", "eV": {"r²SCAN+rVV10": -0.41, "HSE06-D3(BJ)": -0.44, "rev-vdW-DF2": -0.24, "RPBE": 0.0, "ωB97M-V": -0.46}, "agreement": "The 4 methods with dispersion agree on the sign, and span 0.22 eV, or 54% of r²SCAN+rVV10's value."}, {"quantity": "energy of the whole removal from this site by that reagent", "definition": "[the starting surface] + SiI₄ → [the surface without its Y atom and 3 F] + YF₂I + SiFI₃", "eV": {"r²SCAN+rVV10": 6.0, "HSE06-D3(BJ)": 5.52, "rev-vdW-DF2": 5.22, "RPBE": 3.11, "ωB97M-V": 6.09}, "agreement": "The 4 methods with dispersion agree on the sign, and span 0.87 eV, or 15% of r²SCAN+rVV10's value. RPBE, without dispersion, has the same sign as r²SCAN+rVV10."}], "states": {"about": "All of these are r²SCAN+rVV10's, unless a key names another method. An atom's number is its place in the cell, and a bonded neighbour is any atom within about 1.3 times the sum of the covalent radii. A slab's gap and edges are those of the whole thin slab at its k-points, surface states and underside included, so they aren't the material's own. Where a molecule has no bound empty level, its LUMO is a state of its box. The dipole is the whole cell's, and is positive where its positive end is on top. Numbers differ from state to state. Positions are those of the reacting atom, its ligands and their bonded neighbours, or of the atoms around a vacancy, with the vacuum along +z.", "each": [{"state": "the starting surface", "formula": "Y₃₆F₁₀₈", "bonded_neighbours_Å": {"Y27": "8 F at 2.22 to 2.46"}, "bonds_that_tie_it_to_the_surface_Å": {"Y27": [2.22, 2.22, 2.26, 2.27, 2.28, 2.32, 2.39, 2.46]}, "bader_charges_e": {"Y27": 2.43}, "gap_eV": {"r²SCAN+rVV10": 7.86, "HSE06-D3(BJ)": 9.2}, "band_edges_from_the_vacuum_eV": {"r²SCAN+rVV10": {"highest_filled": -9.48, "lowest_empty": -1.62}, "HSE06-D3(BJ)": {"highest_filled": -10.58, "lowest_empty": -1.39}}, "dipole_e_Å": 0.01, "positions_Å": "Y27 10.50 5.57 14.11; F57 12.57 6.51 14.15; F61 10.30 7.43 12.80; F67 8.23 6.51 14.16; F95 11.31 3.32 14.16; F101 11.38 5.33 11.98; F102 9.23 4.24 12.80; F124 10.25 7.39 15.37; F128 9.29 4.20 15.37"}, {"state": "the surface with 1 I on its Y atom and 1 F fewer", "formula": "Y₃₆IF₁₀₇", "other_starts_relaxed_by_dft_lie_higher_by_eV": [0.0], "bonded_neighbours_Å": {"Y27": "F127 2.22, F102 2.24, F57 2.28, F61 2.28, F101 2.29, F95 2.31, F67 2.48, I144 3.13"}, "bonds_that_tie_it_to_the_surface_Å": {"Y27": [2.22, 2.24, 2.28, 2.28, 2.29, 2.31, 2.48]}, "ligands'_bonds_to_metal_atoms_Å": ["I: I144–Y8 3.64, I144–Y11 3.18, I144–Y27 3.13"], "rise_from_its_starting_place_Å": -0.01, "bader_charges_e": {"Y27": 2.38, "I144": -0.68}, "gap_eV": {"r²SCAN+rVV10": 5.33, "HSE06-D3(BJ)": 6.11}, "band_edges_from_the_vacuum_eV": {"r²SCAN+rVV10": {"highest_filled": -7.27, "lowest_empty": -1.94}, "HSE06-D3(BJ)": {"highest_filled": -7.7, "lowest_empty": -1.6}}, "dipole_e_Å": -0.18, "positions_Å": "Y8 13.30 8.73 14.16; Y11 9.01 8.82 14.09; Y27 10.56 5.46 14.10; F57 12.62 6.41 14.02; F61 10.34 7.41 12.93; F67 8.33 6.54 14.25; F95 11.31 3.28 14.13; F101 11.35 5.29 11.96; F102 9.23 4.21 12.81; F127 9.29 4.13 15.36; I144 10.72 7.54 16.44"}, {"state": "HI", "formula": "HI", "bonded_neighbours_Å": {"H1": "I2 1.61"}, "bader_charges_e": {"H1": -0.06, "I2": 0.06}}, {"state": "HF", "formula": "HF", "bonded_neighbours_Å": {"H1": "F2 0.92"}, "bader_charges_e": {"H1": 0.72, "F2": -0.72}}, {"state": "the surface without its Y atom and 3 F", "formula": "Y₃₅F₁₀₅", "other_starts_relaxed_by_dft_lie_higher_by_eV": [0.08, 0.15], "bonded_neighbours_Å": {"F100": "Y27 2.15, Y29 2.22", "F60": "Y11 2.14, Y12 2.28", "F99": "Y12 2.16, Y26 2.18", "F124": "Y11 2.20, Y30 2.24", "F93": "Y25 2.17, Y27 2.21", "Y27": "F100 2.15, F96 2.20, F93 2.21, F103 2.22, F107 2.28, F125 2.28, F102 2.41", "Y11": "F60 2.14, F124 2.20, F70 2.23, F121 2.24, F64 2.25, F66 2.28, F57 2.48", "F56": "Y8 2.17, Y34 2.24"}, "gap_eV": {"r²SCAN+rVV10": 7.24, "HSE06-D3(BJ)": 8.47}, "dipole_e_Å": 0.33, "positions_Å": "Y11 9.01 8.77 13.99; Y27 9.16 2.35 14.03; F56 13.67 7.05 15.16; F60 10.40 7.58 12.88; F93 11.24 2.96 14.44; F99 11.41 5.34 11.85; F100 9.31 4.11 12.81; F124 8.19 6.81 14.54"}, {"state": "YF₂I", "formula": "YIF₂", "bonded_neighbours_Å": {"Y1": "F3 1.97, F2 1.97, I4 2.86"}, "bader_charges_e": {"Y1": 2.23, "F2": -0.75, "F3": -0.75, "I4": -0.72}, "homo_lumo_gap_eV": {"r²SCAN+rVV10": 3.89, "HSE06-D3(BJ)": 4.31}, "positions_Å": "Y1 7.69 8.14 7.98; F2 9.47 8.06 8.85; F3 6.81 6.40 7.68; I4 6.51 10.60 7.16"}, {"state": "YF₃", "formula": "YF₃", "bonded_neighbours_Å": {"Y1": "F2 1.99, F4 1.99, F3 1.99"}, "bader_charges_e": {"Y1": 2.32, "F4": -0.77}}, {"state": "SiI₄", "formula": "SiI₄", "bonded_neighbours_Å": {"Si1": "I5 2.44, I3 2.44, I2 2.44, I4 2.44"}, "bader_charges_e": {"Si1": 2.04, "I5": -0.51}}, {"state": "SiFI₃", "formula": "SiI₃F", "bonded_neighbours_Å": {"Si1": "F2 1.58, I5 2.42, I3 2.42, I4 2.42"}, "bader_charges_e": {"Si1": 2.5, "F2": -0.87, "I5": -0.54}}]}, "run_times": ["r²SCAN+rVV10 relaxation in our DFT code, with the learned potential PET-MAD choosing the steps, 9 runs (140 to 144 atoms): 48 to 148 s each on 16 vCPUs (AMD EPYC, Intel Xeon).", "r²SCAN+rVV10 single point in our DFT code, with a search for lower electronic states, 9 runs (140 to 144 atoms): 97 to 628 s each on 16 vCPUs (AMD EPYC, Intel Xeon).", "search for low forms with the learned potential PET-MAD and D3(BJ), 5 runs (140 to 144 atoms): 1,408 to 5,103 s each on 16 vCPUs (AMD EPYC, Intel Xeon).", "search for low forms with the learned potential PET-MAD and D3(BJ) (144 atoms): 2,673 s on 32 vCPUs (AMD EPYC).", "rev-vdW-DF2 single point in our DFT code, with a search for lower electronic states, 4 runs (140 to 144 atoms): 47 to 71 s each on 16 vCPUs (AMD EPYC).", "RPBE single point in our DFT code, with a search for lower electronic states, 4 runs (140 to 144 atoms): 35 to 78 s each on 16 vCPUs (AMD EPYC, Intel Xeon 6975P-C).", "HSE06-D3(BJ) single point in our DFT code, with a search for lower electronic states, 2 runs (140 to 144 atoms): 19 to 22 s each on one H200.", "ωB97M-V single point in our DFT code, with a search for lower electronic states, 2 runs (140 to 144 atoms): 54 s each on one H200.", "HSE06-D3(BJ) single point in our DFT code, with a search for lower electronic states, 2 runs (140 to 144 atoms): 21 s each on one H100.", "ωB97M-V single point in our DFT code, with a search for lower electronic states, 2 runs (140 to 144 atoms): 56 to 102 s each on one H100.", "search for a molecule's low forms with the learned potential OrbMol-v2, 6 runs (2 to 5 atoms): 9 to 16 s each on 8 vCPUs (AMD EPYC, Intel Xeon).", "r²SCAN+rVV10 relaxation of a molecule in our DFT code, with the learned potential OrbMol-v2 choosing the steps, 6 runs (2 to 5 atoms): 12 to 18 s each on 16 vCPUs (AMD EPYC).", "r²SCAN+rVV10 single point of a molecule in our DFT code, with a search for lower electronic states, 6 runs (2 to 5 atoms): 32 to 71 s each on 8 vCPUs (AMD EPYC, AMD EPYC 9755).", "rev-vdW-DF2 single point of a molecule in our DFT code, with a search for lower electronic states, 6 runs (2 to 5 atoms): 18 to 33 s each on 8 vCPUs (AMD EPYC, AMD EPYC 9755).", "RPBE single point of a molecule in our DFT code, with a search for lower electronic states, 6 runs (2 to 5 atoms): 9 to 19 s each on 8 vCPUs (AMD EPYC, AMD EPYC 9755).", "HSE06-D3(BJ) single point of a molecule in our DFT code, with a search for lower electronic states, 3 runs (2 to 4 atoms): 19 to 25 s each on 8 vCPUs (AMD EPYC).", "ωB97M-V single point of a molecule in our DFT code, with a search for lower electronic states, 3 runs (2 to 4 atoms): 66 to 103 s each on 8 vCPUs (AMD EPYC).", "HSE06-D3(BJ) single point of a molecule in our DFT code, with a search for lower electronic states (4 atoms): 13 s on one H100.", "ωB97M-V single point of a molecule in our DFT code, with a search for lower electronic states (4 atoms): 15 s on one H100.", "HSE06-D3(BJ) single point of a molecule in our DFT code, with a search for lower electronic states, 2 runs (5 atoms): 11 to 17 s each on one H200.", "ωB97M-V single point of a molecule in our DFT code, with a search for lower electronic states, 2 runs (5 atoms): 18 to 20 s each on one H200.", "r²SCAN+rVV10 single point of the bulk crystal in our DFT code, with a search for lower electronic states (16 atoms): 11 s on 16 vCPUs (AMD EPYC).", "rev-vdW-DF2 single point of the bulk crystal in our DFT code, with a search for lower electronic states (16 atoms): 7 s on 16 vCPUs (AMD EPYC).", "RPBE single point of the bulk crystal in our DFT code, with a search for lower electronic states (16 atoms): 6 s on 16 vCPUs (AMD EPYC).", "HSE06-D3(BJ) single point of the bulk crystal in our DFT code, with a search for lower electronic states (16 atoms): 19 s on one H100.", "ωB97M-V single point of the bulk crystal in our DFT code, with a search for lower electronic states (16 atoms): 21 s on one H100."]}